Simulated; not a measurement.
{"formula": "Rb2Cu2TiS4", "space_group": "P4_2/mcm", "property": "point defect", "of": {"defect": "Ti on Cu's site"}, "method": {"name": "HSE06 supercell at one k-point, with the atoms held where r²SCAN left them after a search in PBEsol, and corrected for its size", "program": "VASP 6.6.1, with our DFT code for the band gap and the permittivities, and pydefect 0.10.1 for the correction"}, "notes": ["Charges from +3 to −1 were calculated, in a supercell of 72 atoms whose images lie 11.2 Å apart. There, at one mean-value k-point, away from Γ, VASP relaxed 19 defect structures with PBEsol, and then, with r²SCAN, the best at each charge that the defect held. A relaxation stops, often at its first step in the second functional, once it is predicted to gain under 4 meV more in the first or 8 meV in the second, and that gain is counted. One that runs out of steps may have up to 50 meV left. The size correction (after Kumagai and Oba) uses a static permittivity of 7.1 to 8.1 by axis.", "VASP then ran HSE06 on five of the defect's structures and on the perfect cell, with the atoms held. Those are the states that were stable in r²SCAN or might become so, with any other spin that lay lowest in PBEsol but that neither of the two could hold, and the hybrid hasn't tested any other charge. The valence-band top is the perfect cell's highest level, moved by r²SCAN's step from its k-point to the true top, and the gap of 2.6 eV is HSE06's by our DFT code.", "Where Ti has a partly filled d or f shell, its levels are less sure, since its structures and spins come from semilocal functionals, and a hybrid too can misplace such a shell.", "Each charge's spin was chosen at a k-point that splits degenerate levels, and in PBEsol unless another came close there, so a higher one may be the true one. Only the nearest neighbours are listed, so longer bonds may be left out.", "The remaining notes are on the crystal's structure and ground state.", "r²SCAN puts Cu's and Ag's filled d levels too high, so such a compound's gap is typically 0.6 to 1.1 eV too narrow, and can close."], "caution": "Some of these results are doubtful; see the notes after them.", "values": {"host_band_gap_eV": 2.64, "stable_charges": [1, 0, -1], "transition_levels": [{"charges": "+1/0", "above_valence_band_eV": 1.47, "below_conduction_band_eV": 1.17}, {"charges": "0/-1", "above_valence_band_eV": 2.6, "below_conduction_band_eV": 0.04}]}, "structure": {"cell": {"a": 5.591, "c": 13.294}, "sites": [["Rb", "4i", 0.2611, 0.2611, 0], ["Cu", "4e", 0, 0.5, 0.25], ["Ti", "2b", 0, 0, 0.25], ["S", "8o", 0.2387, 0.2387, 0.3454]], "relaxed_in": "r²SCAN", "starting_structure": "a measured one from the Crystallography Open Database"}, "ground_state": {"method": "r²SCAN", "program": "our DFT code", "energy_above_hull_meV_per_atom": 0, "magnetic_order": "none"}, "notes_on_the_results": {"notes": ["As the Fermi level rises through the gap, the defect's charge goes from +1 to 0, then −1. (+1/0) lies 1.47 eV above the valence-band top and 1.17 eV below the conduction-band bottom. (0/−1) lies 2.60 eV above the valence-band top and 0.04 eV below the conduction-band bottom.", "Counting from the valence-band top, the study from r²SCAN's energies, in the same gap, has (+2/+1) at 0.18 eV; (+1/0) at 1.61 eV; (0/−1) at 2.62 eV.", "At a charge of +1, with two unpaired electrons and 51% of the atoms' spin on one Ti, it has 4 S at 2.37 Å and 2 Ti at 2.90 Å, where Cu had 4 S at 2.35 Å and 2 Ti at 2.80 Å. At a charge of 0, with one unpaired electron and 80% of the atoms' spin on two Ti, it has 4 S at 2.39 Å and 2 Ti at 2.83 Å, where Cu had 4 S at 2.35 Å and 2 Ti at 2.80 Å. At a charge of −1, it has 4 S at 2.38 Å and 2 Ti at 2.83 Å, where Cu had 4 S at 2.35 Å and 2 Ti at 2.80 Å.", "In r²SCAN another spin lay about as low at a charge of 0. The hybrid may not have been run with that spin, so such a charge may be more stable than it seems here.", "The level (0/−1) lies so near the conduction-band bottom that the charge −1 may not be stable. HSE06 often makes so wide a gap too narrow, by a few tenths of an eV or, in the widest, by over 2 eV, so levels may lie further from one edge or both than is given, and one just inside the true gap may be missed."], "on_the_method": {"known_error": "This sort of defect wasn't checked systematically, but donors' levels deeper than 0.1 eV were 0.3 eV from measured ones on average, and anion vacancies' 0.5 eV."}}, "run_times": {"this_property": ["Our DFT code, r²SCAN single point (18 atoms, 32 k-points): 9 s on 4 vCPUs (AMD EPYC).", "Our DFT code, HSE06 single point with band energies (18 atoms, 32 k-points, bands at 1 k-point): 68 s on 16 vCPUs (Intel Xeon).", "Our DFT code, r²SCAN single point with band energies (18 atoms, 64 k-points, bands at 4 k-points): 28 s on 4 vCPUs (Intel Xeon).", "Our DFT code, r²SCAN DFPT Γ-point phonons, permittivity and Born charges with their ground state (18 atoms, 32 k-points, further k-points of its own for the field's response): 53 s on 16 vCPUs (Intel Xeon).", "pydefect, finite-size charge corrections, 24 runs: 2 to 3 s each on 4 vCPUs (AMD EPYC), summing to 60 s.", "Its runs, timed or not, include those on the perfect crystal, and the semilocal search for the defect's structures."]}}